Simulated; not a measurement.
{"formula": "RaCr(PO4)2", "space_group": "C2/m", "property": "electric field gradients and quadrupole couplings", "method": {"name": "r²SCAN+U (U = 1 eV on Cr)", "program": "dft", "known_error": "In our tests on 74 crystals, none a known magnet or with a U, 83 quadrupole couplings lay typically 10% from the measured ones, but small ones can be far off, and in four salts with nearly degenerate d orbitals Fe's Mössbauer splittings were mostly 1.6 to 3 times too large."}, "notes": ["The gradients are for atoms at rest. Vzz is the tensor's principal value of largest size. A coupling is the size of eQVzz/h, for the isotope's tabulated quadrupole moment Q (Stone, IAEA, INDC(NDS)-0833, 2021). A site's number counts its element's sites in the structure's order.", "We haven't compared a gradient at Ra with measurement, so the known error doesn't cover it.", "The gradients are those of the magnetic state, whose order, uneven filling of the orbitals or slight distortion can give a site a gradient or an asymmetry that the structure's symmetry forbids. Where it makes a site's atoms differ, the largest is given. An NQR line leaves out the hyperfine field of that order, which would split it.", "The values leave out spin–orbit coupling.", "The remaining notes are on the crystal's structure and ground state.", "Nearly all the compounds of Ra from which the hull is built are copies of like elements' compounds, so a missing competing phase is likelier than usual.", "r²SCAN+U can choose the wrong magnetic order, or give one to a crystal that really has none."], "caution": "Some of these results are doubtful; see the notes after them.", "values": {"sites": {"Ra": {"Vzz_1e21_V_per_m2": -26.1, "asymmetry": 0.42}, "Cr": {"Vzz_1e21_V_per_m2": -6.23, "asymmetry": 0.94, "isotope": "53Cr", "quadrupole_coupling_size_MHz": 22.6, "highest_NQR_line_MHz": 12.9}, "P": {"Vzz_1e21_V_per_m2": -2.27, "asymmetry": 0.68}, "O1": {"Vzz_1e21_V_per_m2": 9.1, "asymmetry": 0.46, "Vzz_axis": "towards a neighbouring P", "isotope": "17O", "quadrupole_coupling_size_MHz": 5.63, "highest_NQR_line_MHz": 1.63}, "O2": {"Vzz_1e21_V_per_m2": 7.83, "asymmetry": 0.02, "Vzz_axis": "towards a neighbouring P", "isotope": "17O", "quadrupole_coupling_size_MHz": 4.85, "highest_NQR_line_MHz": 1.45}, "O3": {"Vzz_1e21_V_per_m2": 9.79, "asymmetry": 0.41, "Vzz_axis": "at 12° to its shortest bond (to P)", "isotope": "17O", "quadrupole_coupling_size_MHz": 6.06, "highest_NQR_line_MHz": 1.76}}}, "structure": {"cell": {"a": 8.027, "b": 5.182, "c": 7.932, "beta": 95.85}, "sites": [["Ra", "2a", 0, 0, 0], ["Cr", "2c", 0, 0, 0.5], ["P", "4i", 0.3731, 0, 0.6959], ["O", "4i", 0.2289, 0, 0.5507], ["O", "4i", 0.3192, 0, 0.8736], ["O", "8j", 0.0203, 0.2562, 0.3253]], "relaxed_in": "r²SCAN+U (U = 1 eV on Cr)", "starting_structure": "a guess, made by putting other elements into another crystal's structure, with its cell estimated from like compounds, by learned potentials and a fit to DFT's volumes"}, "ground_state": {"method": "r²SCAN+U", "program": "dft", "energy_above_hull_meV_per_atom": 5, "magnetic_order": "ferromagnetic", "kind_of_order_is_decided_in_this_method": false}, "notes_on_the_results": {"notes": ["By Löwdin's projections, O1's p orbital along the axis of Vzz holds 1.53 electrons, and the two across it 1.73 each on average; O2's p orbital along the axis of Vzz holds 1.56 electrons, and the two across it 1.76 each on average; O3's p orbital along the axis of Vzz holds 1.53 electrons, and the two across it 1.76 each on average. These counts move charge from anions to cations, so they compare only between sites with like neighbours, and to about 0.03 electron. In our tests such counts followed large changes of a gradient, but not always those of about 10%.", "Where the asymmetry is near 1, Vzz's sign and axis say little.", "The remaining notes are on the crystal's structure and ground state.", "The magnetic order is undecided, since the lowest states are too close to rank with confidence.", "The gap depends on the order: in r²SCAN+U and on the same k-points, another state, with opposed spins and no net moment, has a gap that is 0.08 eV wider.", "The electrons with a U may settle in several states, and this is the lowest that a search found in this cell.", "In our tests on oxides of tetravalent or pentavalent Cr, so narrow a gap in r²SCAN with a U was typically a quarter of HSE06's. So it may be several times too narrow, though the only one that we could set against measurement was too wide."]}, "run_times": {"this_property": ["r²SCAN+U single point with electric field gradients (12 atoms, 256 k-points, spin-polarised): 23 s on 16 vCPUs (Intel Xeon).", "r²SCAN+U single point (12 atoms, 256 k-points, spin-polarised): 34 s on 16 vCPUs (Intel Xeon).", "Together these used 15 vCPU-minutes."]}}